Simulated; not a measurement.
{"formula": "Zr2Cu4Zn5", "space_group": "Fmmm", "property": "optical response and colour of a metal", "method": {"name": "r²SCAN", "program": "dft", "known_error": "In our tests on 21 metals, its reflectance near 633 nm missed the measured one by 4 percentage points in the median, but by 19 to 28 in copper, TiN and AuAl₂, and in an earlier test by 38 in VN."}, "notes": ["The spectrum is that of independent particles, without local fields or spin–orbit coupling. The free electrons' damping isn't calculated, but taken as 0.1 eV. The transitions between bands are smeared by 0.1 eV, and their lifetimes, which would smooth peaks and dips, are left out.", "A reflectance is a flat surface's at normal incidence, and the colour is that of its mirror reflection in daylight. They and ε are means over polarisations. The film is free-standing and has that mean ε, and the sunlight is AM1.5G. The sphere is far smaller than the wavelength, and a value for a range is a mean over photon energy.", "r²SCAN puts the filled d bands of Cu too high, so any transitions from them begin too low, in a true metal by some tenths of an eV.", "The lowest plasmon is taken as the first energy at which ε₁ rises through zero with an ε₂ under 2, or under 5 if that zero is sharp. The strongest peak of energy loss can lie far higher. Over 8 eV ε₁ often grazes zero, so the plasmon can be many eV wide, and another zero could have counted. Its energy hasn't been tested against measurement."], "structure": {"cell": {"a": 5.002, "b": 8.282, "c": 16.143}, "sites": [["Zr", "8i", 0, 0, 0.3867], ["Cu", "16m", 0, 0.158, 0.1309], ["Zn", "4a", 0, 0, 0], ["Zn", "8e", 0.25, 0.25, 0], ["Zn", "8f", 0.25, 0.25, 0.25]], "relaxed_in": "r²SCAN", "starting_structure": "a calculated one from the Alexandria database"}, "values": {"unscreened_plasma_energy_of_free_electrons_eV": 3.1, "least_unscreened_plasma_energy_over_polarisations_eV": 2.3, "polarisation_of_plasmon_and_onset": "along b", "lowest_plasmon_eV": 13.22, "interband_onset_eV": null, "reflectance_percent": {"450 nm": 52, "550 nm": 62, "633 nm": 64, "650 nm": 64}, "permittivity_at_633_nm": {"ε1": -7.8, "ε2": 25}, "interband_ε2": {"0.5 eV": 50, "0.75 eV": 51, "1 eV": 49, "1.25 eV": 49, "1.5 eV": 36, "2 eV": 24, "3 eV": 11, "5 eV": 8.2}, "plasmonic_quality_−ε1/ε2_at_633_nm": 0.31, "colour_CIELAB": {"L*": 83, "a*": -1, "b*": 9, "C*": 9}, "sunlight_absorbed_by_an_opaque_piece_percent": 38, "daylight_through_a_10_nm_film_percent": 22, "width_of_hyperbolic_range_eV": 0.0, "absorption_of_a_small_sphere_in_water_um2_per_um3": {"400 to 700 nm": 17, "700 to 1350 nm": 3.5}, "mean_interband_ε2_from_800_to_2500_nm": 47}, "ground_state": {"method": "r²SCAN", "program": "dft", "energy_above_hull_meV_per_atom": 78, "magnetic_order": "none"}, "notes_on_the_results": {"notes": ["The free electrons' plasma energy is 3.10 eV (3.3 along a, 3.6 along b and 2.3 along c). The plasmon is given for light polarised along b, where the crystal conducts best. That polarisation's ε₁ first rises through zero at 0.72 eV, but with an ε₂ of 34 that is too damped to count as a plasmon. The lowest zero that is sharp, or has little loss, is the plasmon at 13.22 eV.", "For light polarised along b, the ε₂ of the transitions between bands is already over 1 at 0.3 eV, the lowest energy that is looked at, so no onset is given. A clear window, in which it stays under 1 just above the plasmon, is looked for only where the plasmon lies under 5 eV.", "At 633 nm, depending on the polarisation, it reflects 65% along a, 60% along b and 67% along c, a contrast of 6 points by the unrounded values.", "The absorption of a small sphere of it in water has no strong, clear peak between 0.5 and 5 eV, but rises to 65 μm² per μm³ by 5 eV. The sphere's plasmon needs ε₁ near −3.5 and a small ε₂.", "From 3.42 eV to 3.90 eV, ε₁ is negative for one polarisation and positive for another, and that is the widest of several such stretches. But to count as hyperbolic it has to be larger in size than ε₂ in both, and no such range is 0.05 eV wide. Within that stretch it comes nearest at 3.67 eV, where ε is −1.3 + 10i along a, −0.69 + 11i along b and 1.3 + 11i along c."]}, "run_times": {"this_property": ["r²SCAN single point with independent-particle optics (11 atoms, 384 k-points, 192-point k-mesh for the optics, 143 bands, k·p interpolation between the k-points): 63 s on 4 vCPUs (AMD EPYC)."]}}